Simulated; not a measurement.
{"formula": "Pb(SeH)Br", "space_group": "C2/m", "property": "Bader charges", "method": {"name": "r²SCAN+rVV10, with Bader's analysis of the density", "program": "our DFT code", "known_error": "In our tests on over 100 crystals, our DFT code's and VASP's mean charges of an element differed by 0.01 e in the median, and by about 0.3 e at most, in perchlorates, where our DFT code's match a calculation with all the electrons."}, "notes": ["A Bader charge is not an oxidation state: in a salt it's usually smaller, and in an alloy it also counts how the atoms share the space.", "Our own script averages the atoms' charges, and gives any maximum of the density on a bond between two like atoms of a non-metal or metalloid to those atoms.", "The values leave out spin–orbit coupling.", "The remaining notes are on the crystal's structure and ground state.", "Without spin–orbit coupling, the gap in r²SCAN+rVV10 of a compound of Pb, Bi or Po can be far wider than the real one, as it is in PbTe and Bi₂Te₃.", "With spin–orbit coupling a gap in r²SCAN+rVV10 is usually too narrow, so it needn't be nearer the real one than the gap without."], "values": {"mean_charges_e": {"Pb": 1.06, "H": -0.05, "Se": -0.37, "Br": -0.64}, "mean_basin_volumes_Å3": {"Pb": 26.4, "H": 6.6, "Se": 32.6, "Br": 35.6}}, "structure": {"cell": {"a": 11.537, "b": 4.338, "c": 9.093, "beta": 116.75}, "sites": [["Pb", "4i", 0.1792, 0, 0.1878], ["H", "4i", 0.0801, 0, 0.6451], ["Se", "4i", 0.1809, 0, 0.5884], ["Br", "4i", 0.4064, 0, 0.1214]], "relaxed_in": "r²SCAN+rVV10", "starting_structure": "a calculated one, made by putting other elements into a structure from the Materials Project or the Crystallography Open Database and relaxing it with the learned potential PET-OMat"}, "ground_state": {"method": "r²SCAN+rVV10", "program": "our DFT code", "energy_above_hull_meV_per_atom": 27, "magnetic_order": "none"}, "run_times": {"this_property": ["Our DFT code, r²SCAN+rVV10 single point with Bader charges (8 atoms, 240 k-points): 32 s on 4 vCPUs (Intel Xeon)."]}}